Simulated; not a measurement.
{"material": "amorphous Ta₃₈Ga₂₆Ti₂₂Si₁₄ oxide", "nominal_atomic_percent": {"Ga": 8.5, "O": 67.32, "Si": 4.58, "Ta": 12.42, "Ti": 7.19}, "how_its_cells_were_made": "The learned potential PET-MAD-S 1.6 cooled 6 melts of about 100 atoms (starting temperature 3800 to 4400 K) at 84 to 96 K/ps, with its pressure corrected to DFT's, to 45% of their starting temperature, and then to 300 K in a few ps. VASP, in r²SCAN+rVV10 without spin, then relaxed each glass's atoms and volume at 0 K. Springs kept the hot anions from pairing. So fast a quench leaves more disorder than a real glass has, and the composition may really crystallise or unmix.", "cell": "Number 4 of 6. One cell's values scatter about the glass's.", "atoms_in_the_cell": {"Ga": 9, "O": 68, "Si": 4, "Ta": 13, "Ti": 7}, "structure": {"method": "A learned potential's quench, last relaxed in r²SCAN+rVV10 by our DFT code.", "cubic_cell_side_angstrom": 11.026, "positions_angstrom": {"Ga": [[6.95, 5.38, 5.72], [6.6, 10.96, 8.89], [0.96, 1.25, 6.56], [2.16, 1.14, 1.3], [5.58, 4.99, 3.26], [9.11, 4.99, 3.6], [9.19, 10.42, 7.33], [10.47, 10.86, 4.19], [4.09, 1.54, 5.74]], "O": [[3.43, 3.25, 5.66], [4.34, 1.53, 7.53], [10.53, 0.21, 6.03], [8.0, 9.68, 5.94], [3.22, 7.52, 3.85], [4.97, 0.37, 9.85], [5.82, 0.39, 1.49], [0.7, 7.78, 2.19], [10.1, 1.38, 3.42], [5.75, 10.0, 7.56], [8.12, 0.58, 8.21], [4.74, 5.41, 7.49], [10.93, 3.41, 10.61], [9.22, 1.73, 0.8], [1.42, 6.28, 9.87], [2.93, 7.06, 1.15], [2.17, 2.96, 9.0], [10.01, 5.03, 5.17], [1.92, 5.56, 5.13], [0.3, 10.93, 1.07], [6.3, 7.31, 8.4], [5.14, 8.9, 1.79], [4.31, 2.9, 10.34], [9.5, 9.58, 3.3], [9.57, 3.69, 2.39], [8.28, 8.83, 8.24], [10.83, 9.71, 8.23], [1.2, 10.26, 3.6], [3.47, 4.87, 2.78], [1.38, 9.1, 10.65], [3.66, 2.05, 1.87], [8.58, 3.01, 9.59], [1.77, 0.56, 8.12], [7.35, 4.78, 4.0], [3.91, 9.99, 4.16], [2.27, 8.37, 8.22], [5.57, 3.46, 2.28], [9.09, 6.84, 3.15], [5.14, 5.29, 5.07], [2.95, 10.41, 1.59], [10.49, 1.02, 9.63], [6.69, 7.24, 0.04], [2.26, 0.73, 10.48], [5.04, 5.25, 0.77], [4.21, 6.46, 9.81], [0.68, 3.0, 6.22], [10.32, 5.7, 0.76], [1.92, 9.09, 5.79], [0.32, 6.73, 7.07], [8.7, 6.28, 9.36], [2.13, 4.3, 0.43], [5.48, 6.76, 2.72], [2.15, 4.96, 7.6], [6.89, 9.74, 10.37], [2.42, 0.66, 5.43], [1.0, 2.41, 1.94], [5.23, 8.07, 5.68], [10.68, 4.49, 8.21], [6.41, 4.88, 9.44], [6.9, 8.82, 3.8], [9.37, 8.29, 0.19], [10.24, 8.52, 5.63], [7.7, 7.08, 5.78], [4.2, 8.73, 10.59], [0.72, 5.19, 2.83], [5.31, 1.35, 4.47], [7.7, 4.49, 7.08], [7.61, 1.88, 2.92]], "Si": [[9.11, 2.07, 2.4], [9.74, 2.26, 10.4], [5.41, 5.98, 8.82], [2.41, 10.17, 4.74]], "Ta": [[1.32, 9.57, 1.59], [4.96, 7.16, 0.78], [8.69, 8.38, 4.5], [6.63, 8.55, 6.88], [3.92, 3.73, 0.97], [5.04, 8.46, 3.79], [3.46, 4.97, 6.12], [3.49, 1.57, 9.18], [2.28, 6.3, 2.83], [2.6, 7.78, 9.86], [1.15, 4.47, 9.37], [8.05, 7.94, 9.92], [0.38, 4.87, 6.35]], "Ti": [[10.05, 7.18, 1.52], [8.1, 4.6, 8.8], [0.76, 10.82, 9.51], [5.81, 1.68, 2.79], [5.35, 10.18, 0.32], [0.6, 8.45, 6.91], [0.39, 3.98, 1.48]]}}, "density": {"method": "The volume that VASP's r²SCAN+rVV10 gave after the learned potential's quench.", "known_error": "It was 4% from the measured density (root mean square) in 45 oxide glasses and dense films.", "g_per_cm3": 5.59}, "thermal_conductivity": {"method": "Calculated by the harmonic theory of Allen and Feldman, in r²SCAN+rVV10 without spin, by our plane-wave PAW DFT code. That relaxed the cell's atoms again at its volume, to 0.003 eV/Å, and found its force constants by perturbation theory, at 500 eV and Γ. They were interpolated to 4×4×4 wavevectors, with the long-ranged forces of the Born charges. A mode's diffusivity sums its couplings to the others by the heat flux, and we gave that sum's delta function a Gaussian's standard deviation of 1.1 meV, which is four spacings of the lower half of the modes. The modes have Bose–Einstein statistics, and the structure is frozen at every temperature. Anharmonicity, the long free paths of sound waves, any electrons' heat and a film's interfaces are left out.", "known_error": "It usually reads low, and it failed its check on films. For about 55 bulk oxide glasses at room temperature, it gave a median 0.8 of the measured value, and 0.65 to 1.1 for eight in ten. About a quarter of those were measured as diffusivities, which we multiplied by our own heat capacities. For 19 oxide and nitride films the median was 0.8 too, but that range was 0.5 to 1.6, and it predicted the changes between one laboratory's films no better than assuming none. In–Zn and In–Ga–Zn oxides read 0.45 to 0.75, and no oxide of Hf or Zr could be checked. Other temperatures are nearly unchecked, and the cold values can be much lower still, as Si₃N₄'s was at 100 K.", "cautions": ["Some of these results are doubtful; see the notes after them."], "at_300_k_w_per_m_k": 0.71, "along_x_y_and_z_at_300_k_w_per_m_k": [0.675, 0.724, 0.732], "by_temperature_w_per_m_k": {"100 K": 0.36, "150 K": 0.492, "200 K": 0.588, "250 K": 0.658, "300 K": 0.71, "400 K": 0.78, "500 K": 0.821, "600 K": 0.847}, "notes_on_the_results": {"cautions": ["In this cell, some interpolated modes away from Γ are imaginary, and are left out."]}}, "dielectric_response": {"method": "Perturbation theory in r²SCAN+rVV10 by our DFT code, on a shifted 2×2×2 mesh, with the ions' part from the harmonic modes at Γ. One soft mode can dominate that part in a cell.", "known_error": "These weren't themselves checked against measurements. In 356 oxide cells both constants were a median 2% above those of a method in VASP, whose static constant erred by about 25% against measured oxides. That one was 1.6 to 1.8 times too high for five of nine films with much La or Zr, and only 0.4 to 0.6 of the four highest measured constants, those of Nb₂O₅, SrTa₂O₆, LaLuO₃ and a bismuth borate.", "electronic_dielectric_constant": 3.9, "static_dielectric_constant": 16.2, "mean_born_charges_e": {"Ga": 3.22, "O": -2.26, "Si": 4.0, "Ta": 5.83, "Ti": 4.71}}, "run_times": ["r²SCAN+rVV10 relaxation, perturbation theory with a field and Allen–Feldman sums in our DFT code (101 atoms): 561 s on 16 vCPUs (AMD EPYC)."]}